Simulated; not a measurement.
{"material": "amorphous SiO₂/largely crystalline HfO₂ with an oxide layer of 50% Ce and 50% Li", "family": "dipole layers between amorphous silica and largely crystalline hafnia", "design": {"dopant": "Li", "codopant": "Ce", "share": 50}, "added_cations_1e14_per_cm2": {"Ce": 3.63, "Li": 3.63}, "method": "Learned potentials made this structure. NEP89 quenched the two films, and PET-MAD relaxed them, and then, with every mass set to 25 u, melted the middle of the stack at 5000 K, held it at 3200 K for 4.5 ps, cooled it to 1400 K in 9 ps and then to 100 K, and relaxed it. r²SCAN at 500 eV (PAW, Γ point, dipole correction) then relaxed it for up to 12 steps, towards 0.12 eV/Å. Atoms tagged 0 stayed where the potentials put them, and those tagged 2 moved as one body. The undoped stacks' and crystalline oxides' values were calculated beforehand in the DFT code, with the same PAW files. A threshold shift is the vacuum step of a blank, which is the same stack with a layer of HfO₂, less this stack's.", "check_against_measurements": "This method missed its check: for six elements, differences between mean shifts were 0.32 V off, where 0.25 was allowed and predicting no change gives 0.44. That supports a large change's direction, and not its size. The other quantities are unchecked. No measured shift was compared for Ce. No measured shift was compared for Li.", "limits": "There is no silicon channel, gate metal or fixed charge, and the layer was put at the interface by hand. The potentials have no explicit long-range electrostatics. PET-MAD's energies favour large dipoles more than r²SCAN's do, so it probably exaggerates differences between layers. The slab's free faces can set its gap. The melt's height is fixed by an assumed volume for each oxide, which the added thickness mostly repeats.", "note": "This is one small glass. Its step scatters from glass to glass by 0.6 to 1.2 V, depending on the layer, so only the mean of many is a prediction. A state's shares are as the DFT code divides it among the atoms, and another division would give other shares.", "zero_of_the_shifts": "The blank only adds HfO₂ to HfO₂, which should shift nothing, yet its vacuum step lies 0.26 ± 0.05 V from that of the stack with no layer, for an unknown cause. So the zero of these shifts is unsure by about that much, and those from the blank were mostly more negative than the measured ones.", "threshold_shift_of_all_cells_V": {"mean": -0.729, "standard_error": 0.064, "cells": 121, "mean_from_the_stack_with_no_layer": -0.467}, "r2SCAN": {"vacuum_step_hafnia_less_silica_eV": -1.267, "slab_gap_eV": 1.511, "highest_filled_state_shares": {"O": 0.78, "Si": 0.01, "Hf": 0.02, "Ce": 0.18, "Li": 0.01}, "lowest_empty_state_shares": {"O": 0.04, "Si": 0.0, "Hf": 0.0, "Ce": 0.95, "Li": 0.0}, "threshold_shift_V": 0.26, "largest_force_left_eV_per_angstrom": 0.092, "dopants": {"Ce": {"effective_coordination_number": 5.6, "oxygen_bond_angstrom": 2.264, "share_of_its_oxygens_on_Si": 0.38, "share_of_its_oxygens_on_Hf": 0.62}, "Li": {"effective_coordination_number": 2.95, "oxygen_bond_angstrom": 1.956, "share_of_its_oxygens_on_Si": 0.67, "share_of_its_oxygens_on_Hf": 0.5}}, "Si_O_Si_bridges": 43, "oxygens_on_one_Si": 10, "O_O_bonds": 0}, "structure_from_the_learned_potentials": {"cell_angstrom": [10.5, 10.5, 29.0], "elements": "O Si O Si O O O O O O Si O Si O O O O Si O Si O O O Si O O Si O O O O Si Si Si O O Si O Si O O O O O O O Si Si Si O Si O Si Si O Si O O O O Si O Si Si O O O O O O Si O O Hf O O Hf Hf Hf Hf O Hf O O Hf O Hf Hf Hf Hf O Hf O O O Hf O O Hf Hf O O O O O O O O O O O Hf Hf O O O O O Hf O Hf Hf O Hf Hf O O O Hf O O O O O O O Hf O O O O O O O O O O Ce O Ce O O Li Li Ce O Ce O O Li O Li", "tags": "011100111010010010100100011001100000111000110001110100000111101111111011211212222112122221111221122112222122121211212221211211122221121111121211111111111111111111", "positions_angstrom": [[3.092, 1.121, 7.865], [0.125, 8.195, 11.885], [5.191, 5.97, 10.21], [6.764, 1.14, 11.743], [2.183, 6.984, 6.074], [3.866, 6.94, 8.114], [1.873, 2.442, 9.616], [0.052, 6.922, 10.864], [2.918, 0.552, 12.095], [9.058, 6.115, 8.783], [2.651, 9.771, 11.187], [5.565, 9.463, 7.706], [1.804, 0.98, 8.83], [0.35, 4.564, 9.689], [3.583, 2.873, 6.051], [0.832, 9.074, 6.712], [8.089, 3.733, 10.834], [8.568, 6.41, 7.272], [1.859, 10.23, 9.827], [7.041, 9.083, 8.268], [3.903, 4.361, 8.348], [10.1, 7.609, 13.304], [1.005, 6.893, 8.385], [4.42, 4.039, 6.834], [9.868, 6.897, 6.383], [8.155, 0.731, 12.469], [7.352, 3.824, 12.282], [9.535, 0.22, 5.704], [8.294, 2.97, 8.333], [9.612, 1.568, 10.472], [5.78, 10.387, 11.894], [8.001, 0.454, 6.237], [0.483, 0.132, 6.439], [3.167, 1.306, 6.26], [6.786, 10.088, 5.499], [8.024, 4.979, 6.65], [3.908, 5.109, 14.14], [2.752, 8.641, 16.056], [5.384, 6.182, 11.81], [7.524, 7.674, 7.514], [7.779, 2.079, 6.058], [0.487, 0.898, 7.886], [6.731, 8.92, 9.861], [5.814, 7.724, 12.02], [7.997, 10.326, 7.766], [5.934, 3.531, 7.04], [3.774, 6.914, 6.47], [8.332, 2.438, 9.87], [1.693, 3.887, 10.32], [1.713, 8.613, 11.913], [7.532, 3.424, 6.982], [3.828, 3.526, 14.158], [3.947, 5.738, 9.221], [5.308, 9.598, 6.109], [4.627, 8.132, 5.758], [0.841, 7.464, 6.861], [4.285, 0.281, 5.692], [7.053, 1.443, 10.157], [6.293, 2.56, 12.39], [9.777, 9.471, 11.346], [9.634, 0.552, 11.802], [4.343, 5.45, 6.006], [0.019, 6.132, 9.451], [5.593, 9.018, 11.05], [5.174, 5.776, 14.924], [10.251, 8.624, 15.655], [1.726, 3.762, 11.918], [2.673, 5.3, 10.171], [0.192, 0.816, 12.978], [1.712, 0.873, 5.627], [9.619, 7.331, 14.874], [4.005, 5.772, 12.598], [3.853, 3.228, 21.494], [6.517, 1.45, 17.989], [0.545, 3.078, 14.805], [9.053, 8.474, 23.449], [1.043, 9.009, 17.121], [10.35, 3.223, 23.077], [2.439, 8.476, 21.976], [5.102, 3.224, 23.079], [6.574, 10.224, 21.687], [4.161, 10.292, 16.121], [0.556, 0.431, 16.551], [9.102, 6.722, 21.491], [9.144, 10.342, 19.4], [9.053, 1.476, 23.449], [10.35, 6.723, 23.077], [10.351, 10.222, 23.078], [7.687, 1.473, 21.973], [4.021, 7.054, 16.06], [5.302, 8.636, 15.611], [3.992, 3.263, 19.274], [7.434, 4.727, 16.022], [9.102, 10.222, 21.492], [3.804, 8.476, 23.452], [6.684, 4.895, 17.942], [8.0, 10.407, 17.691], [3.804, 4.98, 23.453], [2.438, 4.976, 21.977], [3.977, 6.539, 19.372], [2.834, 0.099, 17.706], [0.994, 4.974, 23.499], [3.804, 1.477, 23.452], [9.054, 4.975, 23.45], [1.325, 6.725, 21.688], [5.382, 6.754, 17.671], [9.104, 3.224, 21.491], [6.247, 8.473, 23.497], [5.693, 1.108, 16.194], [6.575, 3.223, 21.688], [7.852, 3.05, 17.862], [5.101, 10.223, 23.078], [1.273, 1.55, 18.055], [8.258, 8.492, 19.804], [6.246, 1.473, 23.5], [8.394, 3.823, 13.477], [1.325, 3.224, 21.69], [1.325, 10.226, 21.689], [7.688, 4.973, 21.974], [7.858, 1.467, 19.862], [2.437, 1.475, 21.978], [9.244, 6.679, 19.34], [10.379, 1.593, 19.515], [7.687, 8.474, 21.974], [3.908, 10.324, 19.405], [2.679, 5.008, 19.807], [2.545, 3.184, 17.816], [3.853, 10.225, 21.494], [5.101, 6.723, 23.077], [6.574, 6.723, 21.687], [3.854, 6.726, 21.493], [5.359, 9.804, 18.093], [7.969, 6.63, 17.826], [0.996, 8.474, 23.501], [8.007, 7.523, 15.08], [2.619, 1.484, 19.84], [9.231, 3.236, 19.335], [10.454, 3.212, 17.547], [10.402, 4.955, 19.403], [0.996, 1.473, 23.501], [3.181, 8.438, 19.782], [6.246, 4.972, 23.499], [5.315, 3.321, 17.636], [0.261, 7.186, 18.069], [5.139, 1.524, 19.469], [5.224, 4.95, 19.534], [4.017, 9.011, 10.656], [9.234, 3.749, 15.453], [2.889, 6.465, 17.664], [7.062, 8.44, 16.958], [10.119, 5.889, 15.457], [6.556, 5.247, 12.395], [6.991, 5.923, 14.597], [4.786, 2.75, 15.675], [1.216, 5.104, 17.615], [0.445, 9.724, 18.888], [2.089, 2.08, 13.475], [7.897, 4.955, 19.754], [2.716, 5.885, 14.938], [10.38, 10.476, 14.832], [3.133, 0.947, 14.946], [2.154, 5.761, 12.044]]}, "structure_after_r2SCAN": {"cell_angstrom": [10.5, 10.5, 29.0], "elements": "O Si O Si O O O O O O Si O Si O O O O Si O Si O O O Si O O Si O O O O Si Si Si O O Si O Si O O O O O O O Si Si Si O Si O Si Si O Si O O O O Si O Si Si O O O O O O Si O O Hf O O Hf Hf Hf Hf O Hf O O Hf O Hf Hf Hf Hf O Hf O O O Hf O O Hf Hf O O O O O O O O O O O Hf Hf O O O O O Hf O Hf Hf O Hf Hf O O O Hf O O O O O O O Hf O O O O O O O O O O Ce O Ce O O Li Li Ce O Ce O O Li O Li", "tags": "011100111010010010100100011001100000111000110001110100000111101111111011211212222112122221111221122112222122121211212221211211122221121111121211111111111111111111", "positions_angstrom": [[3.092, 1.121, 7.865], [0.326, 8.275, 11.829], [5.202, 6.002, 10.185], [6.901, 1.179, 11.81], [2.183, 6.984, 6.074], [3.866, 6.94, 8.114], [1.86, 2.458, 9.587], [0.077, 7.025, 10.819], [3.008, 0.639, 12.022], [9.058, 6.115, 8.783], [2.786, 9.841, 11.136], [5.565, 9.463, 7.706], [1.804, 0.98, 8.83], [0.348, 4.596, 9.737], [3.583, 2.873, 6.051], [0.832, 9.074, 6.712], [8.148, 3.777, 10.81], [8.568, 6.41, 7.272], [1.914, 10.228, 9.804], [7.041, 9.083, 8.268], [3.903, 4.361, 8.348], [10.445, 7.637, 13.264], [1.005, 6.893, 8.385], [4.42, 4.039, 6.834], [9.868, 6.897, 6.383], [8.308, 0.776, 12.507], [7.462, 3.894, 12.277], [9.535, 0.22, 5.704], [8.294, 2.97, 8.333], [9.698, 1.634, 10.466], [5.933, 10.413, 11.968], [8.001, 0.454, 6.237], [0.483, 0.132, 6.439], [3.167, 1.306, 6.26], [6.786, 10.088, 5.499], [8.024, 4.979, 6.65], [4.132, 5.414, 14.167], [3.382, 9.099, 15.826], [5.452, 6.25, 11.767], [7.524, 7.674, 7.514], [7.779, 2.079, 6.058], [0.487, 0.898, 7.886], [6.826, 8.969, 9.866], [5.931, 7.774, 11.996], [7.997, 10.326, 7.766], [5.934, 3.531, 7.04], [3.774, 6.914, 6.47], [8.389, 2.467, 9.874], [1.708, 3.899, 10.299], [1.916, 8.629, 11.836], [7.532, 3.424, 6.982], [4.031, 3.848, 14.208], [3.947, 5.738, 9.221], [5.308, 9.598, 6.109], [4.627, 8.132, 5.758], [0.841, 7.464, 6.861], [4.285, 0.281, 5.692], [7.135, 1.464, 10.215], [6.444, 2.601, 12.467], [9.978, 9.586, 11.405], [9.788, 0.669, 11.829], [4.343, 5.45, 6.006], [0.018, 6.16, 9.456], [5.714, 9.09, 11.062], [5.495, 6.133, 14.723], [10.797, 9.008, 15.462], [1.848, 3.778, 11.888], [2.676, 5.327, 10.159], [0.348, 1.044, 12.971], [1.712, 0.873, 5.627], [10.095, 7.654, 14.864], [4.054, 5.971, 12.588], [4.578, 3.738, 21.287], [7.18, 1.955, 17.829], [0.924, 3.47, 14.613], [9.778, 8.985, 23.242], [1.673, 9.474, 16.844], [11.075, 3.734, 22.87], [3.164, 8.986, 21.769], [5.827, 3.734, 22.871], [7.299, 10.734, 21.48], [4.839, 10.725, 15.89], [1.292, 0.91, 16.173], [9.827, 7.233, 21.284], [9.847, 10.879, 19.192], [9.778, 1.987, 23.242], [11.075, 7.233, 22.87], [11.076, 10.733, 22.871], [8.412, 1.984, 21.766], [4.613, 7.501, 15.943], [5.948, 9.029, 15.473], [4.618, 3.742, 19.068], [7.878, 5.252, 15.849], [9.827, 10.733, 21.284], [4.529, 8.987, 23.245], [7.305, 5.378, 17.8], [8.717, 10.93, 17.474], [4.529, 5.491, 23.246], [3.163, 5.487, 21.77], [4.594, 7.02, 19.193], [3.571, 0.64, 17.455], [1.719, 5.484, 23.292], [4.529, 1.987, 23.244], [9.779, 5.486, 23.242], [2.05, 7.236, 21.481], [5.982, 7.236, 17.498], [9.829, 3.734, 21.283], [6.972, 8.983, 23.29], [6.385, 1.52, 16.038], [7.3, 3.734, 21.481], [8.514, 3.57, 17.638], [5.826, 10.733, 22.871], [1.916, 2.007, 17.802], [8.98, 9.022, 19.571], [6.971, 1.984, 23.292], [8.554, 3.969, 13.425], [2.05, 3.734, 21.482], [2.05, 10.736, 21.482], [8.413, 5.484, 21.766], [8.549, 1.97, 19.639], [3.162, 1.985, 21.77], [9.926, 7.181, 19.129], [11.065, 2.128, 19.319], [8.412, 8.985, 21.767], [4.57, 10.821, 19.198], [3.36, 5.478, 19.632], [3.174, 3.674, 17.588], [4.578, 10.735, 21.286], [5.826, 7.233, 22.87], [7.299, 7.234, 21.479], [4.578, 7.237, 21.286], [6.079, 10.229, 17.981], [8.573, 7.115, 17.69], [1.721, 8.984, 23.294], [8.5, 7.917, 15.045], [3.292, 1.986, 19.616], [9.932, 3.763, 19.105], [11.087, 3.66, 17.293], [11.082, 5.472, 19.071], [1.721, 1.983, 23.294], [3.823, 8.949, 19.595], [6.971, 5.483, 23.292], [5.964, 3.764, 17.468], [0.872, 7.79, 17.873], [5.808, 2.004, 19.294], [5.874, 5.436, 19.338], [4.166, 9.127, 10.603], [9.605, 4.119, 15.311], [3.452, 7.021, 17.54], [7.665, 8.942, 16.883], [10.616, 6.252, 15.536], [6.603, 5.277, 12.32], [7.346, 6.371, 14.429], [5.328, 3.075, 15.414], [1.836, 5.569, 17.218], [1.176, 10.406, 18.547], [2.354, 2.223, 13.468], [8.588, 5.433, 19.578], [3.065, 6.21, 15.116], [10.646, 10.833, 14.757], [3.926, 1.271, 14.608], [2.246, 5.722, 12.02]]}, "run_times": ["melt and quench of 2 cells with the learned potential PET-MAD, 64 runs (162 atoms): 2,129 to 5,358 s each on 4 vCPUs (AMD EPYC, Intel Xeon).", "r²SCAN relaxation, 128 runs (162 atoms): 332 to 5,263 s each on 16 vCPUs (AMD EPYC, Intel Xeon).", "HSE06 single point, 4 runs (162 atoms): 456 to 1,578 s each on 16 vCPUs (AMD EPYC, Intel Xeon)."]}